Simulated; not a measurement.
{"formula": "LaCuMnSe3", "space_group": "P2_1/m", "property": "electric field gradients and quadrupole couplings", "method": {"name": "r²SCAN", "program": "dft", "known_error": "In our tests on 74 crystals, none a known magnet or with a U, 83 quadrupole couplings lay typically 10% from the measured ones, but small ones can be far off, and in four salts with nearly degenerate d orbitals Fe's Mössbauer splittings were mostly 1.6 to 3 times too large."}, "notes": ["The gradients are for atoms at rest. Vzz is the tensor's principal value of largest size. A coupling is the size of eQVzz/h, for the isotope's tabulated quadrupole moment Q (Stone, IAEA, INDC(NDS)-0833, 2021). A site's number counts its element's sites in the structure's order.", "The gradients are those of the magnetic state, whose order, uneven filling of the orbitals or slight distortion can give a site a gradient or an asymmetry that the structure's symmetry forbids. Where it makes a site's atoms differ, the largest is given. An NQR line leaves out the hyperfine field of that order, which would split it.", "The remaining notes are on the crystal's structure and ground state.", "r²SCAN can choose the wrong magnetic order, or give one to a crystal that really has none."], "caution": "Some of these results are doubtful; see the notes after them.", "values": {"sites": {"La": {"Vzz_1e21_V_per_m2": 6.25, "asymmetry": 0.93, "isotope": "139La", "quadrupole_coupling_size_MHz": 31.1, "highest_NQR_line_MHz": 6.05}, "Cu": {"Vzz_1e21_V_per_m2": 1.0, "asymmetry": 0.2, "Vzz_axis": "at 16° to its shortest bond (to Se)", "isotope": "63Cu", "quadrupole_coupling_size_MHz": 5.31, "highest_NQR_line_MHz": 2.67}, "Mn": {"Vzz_1e21_V_per_m2": -1.74, "asymmetry": 0.29, "isotope": "55Mn", "quadrupole_coupling_size_MHz": 13.9, "highest_NQR_line_MHz": 4.09}, "Se1": {"Vzz_1e21_V_per_m2": 4.33, "asymmetry": 0.41}, "Se2": {"Vzz_1e21_V_per_m2": -3.27, "asymmetry": 0.33}, "Se3": {"Vzz_1e21_V_per_m2": 7.75, "asymmetry": 0.92}}}, "structure": {"cell": {"a": 7.999, "b": 4.011, "c": 8.756, "beta": 103.53}, "sites": [["La", "2e", 0.1911, 0.25, 0.244], ["Cu", "2e", 0.0772, 0.25, 0.5791], ["Mn", "2e", 0.6646, 0.25, 0.1546], ["Se", "2e", 0.1014, 0.25, 0.8641], ["Se", "2e", 0.5657, 0.25, 0.8433], ["Se", "2e", 0.7589, 0.25, 0.4765]], "relaxed_in": "r²SCAN", "starting_structure": "a calculated one from the Alexandria database"}, "ground_state": {"method": "r²SCAN", "program": "dft", "energy_above_hull_meV_per_atom": 24, "magnetic_order": "antiferromagnetic"}, "notes_on_the_results": {"notes": ["By Löwdin's projections, Cu's d orbitals hold 9.80 electrons, and dxy + dx²−y² − (dxz + dyz)/2 − dz² is +0.02, with z along the axis of Vzz. These counts move charge from anions to cations, so they compare only between sites with like neighbours, and to about 0.03 electron. A positive imbalance makes Vzz more positive, but uneven p orbitals, which aren't counted, often outweigh it.", "Where the asymmetry is near 1, Vzz's sign and axis say little.", "The remaining notes are on the crystal's structure and ground state.", "Without a U, the gap in r²SCAN of a compound with moments on an open d shell can be several times too narrow."]}, "run_times": {"this_property": ["r²SCAN single point with electric field gradients (24 atoms, 80 k-points, spin-polarised): 1.9 min on 16 vCPUs (AMD EPYC).", "r²SCAN single point (24 atoms, 80 k-points, spin-polarised): 1.9 min on 16 vCPUs (AMD EPYC).", "Together these used 60 vCPU-minutes."]}}